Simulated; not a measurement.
{"formula": "Cu2HgSiSe4", "space_group": "I-42m", "property": "surface energy and band edges", "of": {"face": "(1 1 2)", "terminations": ["Se, with Cu2HgSi at 2.30 Å beneath it as cut", "2 Se, with Se at 0.29 Å beneath it as cut"]}, "method": {"name": "r²SCAN on a slab, with HSE06 for the band edges that are marked so", "program": "dft", "known_error": "In our tests on ten faces, ionisation energies were on average 0.4 eV off in HSE06 and 0.8 in r²SCAN, and up to 1.1 and 1.7 too low (MgO), and seven faces' affinities 0.3 and 0.4 eV off on average, and up to 0.9 and 1.2; the surface energy is untested."}, "notes": ["The cut parts a slightly buckled plane of atoms, and a face that ends in the whole plane can have very different values.", "The cut breaks 7.2 Cu–Se (2.41 Å) and 3.6 Hg–Se (2.69 Å) bonds per nm², for the two new faces together.", "The slab's two sides differ, so its energy and stress are their means, and any pair of numbers is in the order of the terminations.", "The slab is bare and stoichiometric. A learned potential (PET-OMat) chose its cut and starting positions, from which r²SCAN relaxed it, with its middle held. A reconstruction may have been missed.", "The values leave out spin–orbit coupling.", "The remaining notes are on the crystal's structure and ground state.", "r²SCAN puts Cu's and Ag's filled d levels too high, so such a compound's gap is typically 0.6 to 1.1 eV too narrow, and can close."], "caution": "Some of these results are doubtful; see the notes after them.", "values": {"mean_surface_energy_J_per_m2": 0.42, "ionisation_energy_eV": [5.95, 5.23], "electron_affinity_eV": [5.72, 5.0], "ionisation_energy_hse06_eV": [6.51, 5.8], "electron_affinity_hse06_eV": [5.59, 4.87], "mean_tensile_surface_stress_averaged_over_directions_N_per_m": 0.0, "outer_atoms_move_out_from_slab_middle_A": [{"Se": 0.16}, {"Se": 0.08}]}, "structure": {"cell": {"a": 5.754, "c": 10.88}, "sites": [["Cu", "4d", 0, 0.5, 0.25], ["Hg", "2a", 0, 0, 0], ["Si", "2b", 0, 0, 0.5], ["Se", "8i", 0.2211, 0.2211, 0.3674]], "relaxed_in": "r²SCAN", "starting_structure": "a calculated one from the Alexandria database", "slab": {"atoms": 48, "thickness_A": 19.5, "surface_cell": {"a": 6.79, "b": 8.14, "gamma": 90.0}}}, "ground_state": {"method": "r²SCAN", "program": "dft", "energy_above_hull_meV_per_atom": 0, "magnetic_order": "none"}, "notes_on_the_results": {"notes": ["The surface stress isn't converged with thickness: a thinner slab gives -0.2 N/m.", "Another cut of this face, which the learned potential puts about as low or lower, wasn't calculated to the end or failed a check."]}, "run_times": {"this_property": ["The learned potential PET-OMat, first guess at the structure, which DFT may not use (8 atoms): 9 s on 4 vCPUs (AMD EPYC).", "The learned potential PET-OMat, screening and relaxations of candidate slabs, 3 runs (at most 128 atoms): from 52 s (1 face) to 6.5 min (13 faces) on 16 vCPUs (AMD EPYC), summing to 8.3 min.", "r²SCAN relaxation in a fixed cell, 8 runs (cell with vacuum): from 25 s (32 atoms, 16 k-points, 2 steps) to 2.4 min (64 atoms, 12 k-points, 6 steps) on 16 vCPUs (AMD EPYC), summing to 10 min.", "r²SCAN single point, 10 runs: from 21 s (8 atoms, 175 k-points) to 2.9 min (8 atoms, 1,120 k-points) on 4 vCPUs (AMD EPYC), summing to 11 min.", "r²SCAN single point, 20 runs: from 21 s (32 atoms, 25 k-points, cell with vacuum) to 5.0 min (96 atoms, 28 k-points, cell with vacuum) on 16 vCPUs (AMD EPYC), summing to 30 min.", "r²SCAN single point with band energies, 4 runs (cell with vacuum): from 42 s (32 atoms, 25 k-points, bands at 28 k-points) to 3.0 min (64 atoms, 15 k-points, bands at 17 k-points) on 16 vCPUs (AMD EPYC), summing to 7.9 min.", "r²SCAN single point with band energies, 2 runs (8 atoms, bands at 1 k-point): 6 s (75 k-points) and 9 s (5×5×5 k-mesh) on 4 vCPUs (AMD EPYC).", "HSE06 single point with band energies, 2 runs (8 atoms, 75 k-points): 19 s (bands at 1 k-point) and 25 s (bands at 3 k-points) on 16 vCPUs (AMD EPYC).", "HSE06 single point, 5 runs: from 14 s (8 atoms, 75 k-points) to 4.5 min (48 atoms, 6 k-points, cell with vacuum) on 16 vCPUs (AMD EPYC), summing to 10 min.", "Together these used 19 vCPU-hours.", "These runs were for 6 cuts of its faces together."]}}